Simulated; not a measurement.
{"formula": "Sr5Ti2N6", "space_group": "C2/c", "property": "point defect", "of": {"defect": "interstitial Sr"}, "method": {"name": "r²SCAN supercell at one k-point, searched from several starting structures in PBEsol, relaxed in VASP, given its energies by single points in our DFT code, corrected for its size, and set against HSE06's band edges", "program": "VASP 6.6.1 for the supercells' structures, with our DFT code for their energies, our DFT code for the band edges and the permittivity, and pydefect 0.10.1 for the correction", "known_error": "This sort of defect wasn't checked systematically, but donors' levels deeper than 0.1 eV were 0.4 eV from measured ones on average, and anion vacancies' 0.6 eV; formation energies were 0.5 eV off for Schottky and Frenkel pairs, nearly all in halides, and a like calculation of neutral oxygen vacancies was 0.8 eV off. All those tests but the oxygen vacancies' had VASP's energies for the supercells, and not our DFT code's. The cells weren't relaxed again in our DFT code, which would usually change the energies only slightly."}, "notes": ["Charges from +2 to 0 were calculated, in a supercell of 78 atoms whose images lie 10.6 Å apart. There, at one mean-value k-point, away from Γ, VASP relaxed nine defect structures with PBEsol, and then, with r²SCAN, the best at each charge that the defect held. A relaxation stops, often at its first step in the second functional, once it is predicted to gain under 4 meV more in the first or 8 meV in the second, and that gain is counted. One that runs out of steps may have up to 50 meV left. The size correction (after Kumagai and Oba) uses a static permittivity of 15.0 to 19.2 by axis.", "Only its likeliest places were calculated, so a lower one may have been missed. Only the nearest neighbours are listed, so longer bonds may be left out. HSE06 often makes so wide a gap too narrow, by a few tenths of an eV or, in the widest, by over 2 eV, so levels may lie further from one edge or both than is given, and one just inside the true gap may be missed. The edges' error also passes into the formation energies of charged states, and of those with a shallow or localised carrier.", "The remaining notes are on the crystal's structure and ground state.", "The gap in r²SCAN is typically 20 to 30% too narrow, by our tests."], "caution": "Some of these results are doubtful; see the notes after them.", "values": {"host_band_gap_eV": 2.59, "stable_charges": [2, 1], "further_charges_may_be_stable": true, "transition_levels": [{"charges": "+2/+1", "above_valence_band_eV": null, "below_conduction_band_eV": null}], "formation_energy_with_fermi_level_at_valence_band_top_eV": {"+2": -2.1, "+1": null}, "formation_energy_with_fermi_level_in_mid_gap_eV": 0.49, "growth_for_these_energies": {"favours_the_defect": "most", "chemical_potentials_from_elements_at_0_K_eV": {"Sr": -0.23}, "in_equilibrium_with": ["the phases into which the crystal would decompose, in its place", "solid Sr₄TiN₄ from the Materials Project", "solid SrTiN₂ from the Materials Project", "solid Sr₂N from the Materials Project"]}, "opposite_growth": {"chemical_potentials_from_elements_at_0_K_eV": {"Sr": -0.6}, "in_equilibrium_with": ["the phases into which the crystal would decompose, in its place", "N₂ gas at 1000 K and 1 bar", "solid Sr₄TiN₄ from the Materials Project", "solid SrTiN₂ from the Materials Project"], "adds_to_formation_energy_eV": 0.37}, "unpaired_electrons": {"+2": 0, "+1": 1}}, "structure": {"cell": {"a": 10.581, "b": 6.826, "c": 13.593, "beta": 101.83}, "sites": [["Sr", "4e", 0, 0.1426, 0.25], ["Sr", "8f", 0.0402, 0.2371, 0.0012], ["Sr", "8f", 0.1559, 0.3812, 0.7213], ["Ti", "8f", 0.224, 0.3905, 0.4285], ["N", "8f", 0.0555, 0.4847, 0.3761], ["N", "8f", 0.1479, 0.0261, 0.6444], ["N", "8f", 0.2121, 0.1044, 0.4266]], "relaxed_in": "r²SCAN", "starting_structure": "a calculated one from the Materials Project"}, "ground_state": {"method": "r²SCAN", "program": "our DFT code", "energy_above_hull_meV_per_atom": 35, "magnetic_order": "none"}, "notes_on_the_results": {"notes": ["Aligned by the mean electrostatic potential, HSE06's valence-band top lies 0.44 eV below r²SCAN's, and its conduction-band bottom 0.11 eV above r²SCAN's, whose gap is 2.04 eV with the supercell's settings. Unless it is said below, a deep level stays put while those edges move, so its depth changes by that edge's shift.", "The formation energies and levels are from single points in our DFT code with r²SCAN, at the same k-point, on the structures that VASP relaxed: the perfect cell's and the defect's at charges of +2, +1 and 0, and also as the trapped electron distorts it. The elements' energies are our DFT code's too, as the chemical potentials are. The structures, the spins, the orbitals that decide which states count, the band masses and the relaxation that follows a capture are VASP's. So are r²SCAN's own gap and band edges above.", "It isn't known whether the defect can turn negative.", "At a charge of +2, it has 4 N at 2.52 to 2.70 Å, and one Sr atom has moved 1.5 Å away from it. At a charge of +1 the defect has the localised electron. 24% of its orbital is on one Ti, with 32% in all on three more Ti and 14% in all on two Sr, up to 6.3 Å away. The first Ti's 4 bonds to N, of 1.88 to 1.98 Å, lengthen by between 0.01 and 0.05 Å.", "These energies put the crystal 20 meV per atom above its competing phases of other formulas, which is within the functional's error, so it is taken as level with them, which narrows the chemical potentials' range or fixes them. From its element at 0 K, whatever else that would form, it costs 0.23 eV less.", "The following capture's numbers are only for information, and aren't settled, since the energy of one of its two charges isn't. At a charge of +1 the defect can capture a hole from the valence-band top, which frees 2.00 eV. The atoms then move, by 2.6 amu^½ Å in mass-weighted distance, and give 0.49 eV to phonons, so the emission peaks at 1.51 eV. Of that relaxation, 0.18 eV is the correction for the cell's size, mostly for the ions' polarisation beyond it. The motion and its forces are only those within the cell. By the forces that set off that motion, the phonons' mean energy is 54 meV, and so the Huang–Rhys factor is 9.1. That makes the band 0.38 eV wide at half its height in the cold, and 0.43 eV at 300 K. The two states' parabolas cross 1.2 eV up, which is the classical barrier to capture without light. Any error in HSE06's gap passes into these energies.", "These further numbers aren't settled. A state at a charge of 0 isn't counted, since this method can't put a further, loosely held electron on the same footing as the trapped first one. If it is counted, then by r²SCAN's own states, at +2, +1 and 0, without the trapped one, (+1/0) lies 0.07 eV below the conduction-band bottom. A carrier in a wide orbital is counted from its band edge there, and moves with it from r²SCAN to HSE06. The energy of so spread an electron depends on the cell. At its one k-point, the perfect crystal's lowest empty level lies 0.29 eV above the conduction-band bottom.", "At a charge of +1 the electron is loosely trapped. In our tests such ones came out up to 1.1 eV deeper than in HSE06, so that charge's energy and levels aren't settled. Whether a charge more negative than +1 is stable isn't known, since that turns on an energy that this method can't give.", "These numbers aren't settled, and are only for information. With the Fermi level at the valence-band top, the formation energy came out at −0.10 eV at a charge of +1 and 2.46 eV or less at 0. A bound isn't a run's energy, but that of the next charge with a weakly bound carrier added. A localised carrier's energy is from an orbital of the distorted cell without it, and moves with its band edge from r²SCAN to HSE06. Counted from the valence-band top, the runs put the level (+2/+1) at 2.00 eV.", "N₂ is taken as no richer than at 1000 K and 1 bar, and all else is at 0 K. With the Fermi level less than 1.05 eV above the valence-band top its energy is below zero, so it would form until it had pushed the Fermi level back.", "The remaining notes are on the crystal's structure and ground state.", "The crystal lies 35 meV per atom above another structure of this formula, one built by analogy with a form of Ba₅Ti₂N₆, in space group P-1."]}, "run_times": {"this_property": ["Our DFT code, r²SCAN single point (26 atoms, 24 k-points): 22 s on 4 vCPUs (Intel Xeon).", "Our DFT code, HSE06 single point with band energies (26 atoms, 30 k-points, bands at 1 k-point): 3.3 min on 32 vCPUs (Intel Xeon).", "Our DFT code, r²SCAN single point with band energies (26 atoms, 42 k-points, bands at 4 k-points): 16 s on 16 vCPUs (Intel Xeon).", "Our DFT code, r²SCAN DFPT Γ-point phonons, permittivity and Born charges with their ground state (26 atoms, 32 k-points, further k-points of its own for the field's response): 3.8 min on 16 vCPUs (Intel Xeon).", "pydefect, finite-size charge corrections, 16 runs: 1 to 5 s each on 4 vCPUs, summing to 42 s.", "Our DFT code, r²SCAN single point, 5 runs (1 k-point): from 32 s (78 atoms) to 2.3 min (79 atoms, spin-polarised) on 4 vCPUs (Intel Xeon), summing to 7.9 min.", "Our DFT code, r²SCAN single point with band energies (26 atoms, 42 k-points, bands at 13 k-points): 56 s on 4 vCPUs (Intel Xeon).", "Its runs, timed or not, include those on the perfect crystal, and any on an element, but not those behind its hull of competing phases."]}}